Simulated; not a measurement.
{"formula": "BaZnAsF", "space_group": "P4/nmm", "property": "point defect", "of": {"defect": "F vacancy"}, "method": {"name": "r²SCAN supercell at one k-point, searched from several starting structures in PBEsol, corrected for its size, and set against HSE06's band edges", "program": "VASP 6.6.1, with our DFT code for the band edges and the permittivity, and pydefect 0.10.1 for the correction", "known_error": "Seven anion vacancies' levels were 0.6 eV from measured ones on average; formation energies were 0.5 eV off for Schottky and Frenkel pairs, nearly all in halides, and a like calculation of neutral oxygen vacancies was 0.8 eV off."}, "notes": ["Charges from +1 to −1 were calculated, in a supercell of 48 atoms whose images lie 9.5 Å apart. There, at one mean-value k-point, away from Γ, VASP relaxed five defect structures with PBEsol, and then, with r²SCAN, the best at each charge that the defect held. A relaxation stops, often at its first step in the second functional, once it is predicted to gain under 4 meV more in the first or 8 meV in the second, and that gain is counted. One that runs out of steps may have up to 50 meV left. The size correction (after Kumagai and Oba) uses a static permittivity of 13.5 to 17.8 by axis."], "values": {"host_band_gap_eV": 1.01, "stable_charges": [1, 0], "transition_levels": [{"charges": "+1/0", "above_valence_band_eV": 0.99, "below_conduction_band_eV": 0.01, "kind": "shallow donor"}], "formation_energy_with_fermi_level_at_valence_band_top_eV": {"+1": -0.31, "0": 0.69}, "formation_energy_with_fermi_level_in_mid_gap_eV": 0.2, "growth_for_these_energies": {"favours_the_defect": "most", "chemical_potentials_from_elements_at_0_K_eV": {"F": -5.51}, "in_equilibrium_with": ["solid BaZn₂As₂ from the Materials Project", "solid BaZn₁₃ from the Materials Project", "solid Ba₂ZnAs₂ from the Materials Project"]}, "opposite_growth": {"chemical_potentials_from_elements_at_0_K_eV": {"F": -4.52}, "in_equilibrium_with": ["solid BaF₂ from the Materials Project", "solid Zn₃As₂ from the Materials Project", "solid ZnAs₂ from the Materials Project"], "adds_to_formation_energy_eV": 0.99}}, "structure": {"origin_choice": 2, "cell": {"a": 4.234, "c": 9.566}, "sites": [["Ba", "2c", 0.25, 0.25, 0.3366], ["Zn", "2a", 0.75, 0.25, 0], ["As", "2c", 0.25, 0.25, 0.8455], ["F", "2b", 0.75, 0.25, 0.5]], "relaxed_in": "r²SCAN", "starting_structure": "a calculated one from the Materials Project"}, "ground_state": {"method": "r²SCAN", "program": "our DFT code", "energy_above_hull_meV_per_atom": 0, "magnetic_order": "none"}, "notes_on_the_results": {"notes": ["Aligned by the mean electrostatic potential, HSE06's valence-band top lies 0.23 eV below r²SCAN's, and its conduction-band bottom 0.19 eV above r²SCAN's, whose gap is 0.59 eV with the supercell's settings. Unless it is said below, a deep level stays put while those edges move, so its depth changes by that edge's shift.", "The level (+1/0) is shallow: no deeper state of its electron was found by a search that began in PBEsol, and a hydrogen-like model with a calculated band mass of 0.23 free-electron masses binds it by roughly 0.012 eV.", "At a charge of +1, its 4 nearest Ba (at first 2.63 Å away) move about 0.15 Å outwards, and its 4 nearest F (at first 2.99 Å away) move about 0.15 Å inwards.", "F₂ is taken as no richer than at 1000 K and 1 bar, and all else is at 0 K. With the Fermi level less than 0.31 eV above the valence-band top its energy is below zero, so it would form until it had pushed the Fermi level back.", "The remaining notes are on the crystal's structure and ground state.", "At its size, the gap in r²SCAN is typically 20 to 40% too narrow, by our tests, and can be under half the real one."]}, "run_times": {"this_property": ["Our DFT code, r²SCAN single point (8 atoms, 64 k-points): 8 s on 4 vCPUs (AMD EPYC).", "Our DFT code, HSE06 single point (8 atoms, 147 k-points): 38 s on 16 vCPUs (AMD EPYC).", "Our DFT code, r²SCAN single point with band energies (8 atoms, 147 k-points, bands at 4 k-points): 7 s on 4 vCPUs (AMD EPYC).", "Our DFT code, r²SCAN DFPT Γ-point phonons, permittivity and Born charges with their ground state (8 atoms, 256 k-points, further k-points of its own for the field's response): 78 s on 16 vCPUs (AMD EPYC).", "pydefect, finite-size charge corrections, 4 runs: 2 to 3 s each on 4 vCPUs (AMD EPYC), summing to 11 s.", "Its runs, timed or not, include those on the perfect crystal, and any on an element, but not those behind its hull of competing phases."]}}